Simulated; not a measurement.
{"formula": "BiSn3Se6", "space_group": "P2_1/m", "property": "plasma frequency and Fermi velocity", "method": {"name": "r²SCAN+rVV10", "program": "The DFT code and BoltzTraP2 26.3.1", "known_error": "In our tests on 28 metals, its plasma frequencies missed the measured ones by 13% in the median and were mostly too high, most of all in the magnets Fe and FeSn, at 1.7 and 2.6 times the measured."}, "notes": ["BoltzTraP2 interpolated the bands from 288 irreducible k-points. The sums over the Fermi surface are at 300 K, without spin–orbit coupling. The plasma frequency is Drude's, unscreened. All electrons are taken to have one mean free path λ, which isn't calculated. Correlations that make electrons heavier are left out."], "values": {"plasma_frequency_eV": 1.63, "rms_fermi_velocity_1e5_m_per_s": 3.51, "resistivity_times_mean_free_path_1e-16_ohm_m2": 67.4, "lowest_plasma_frequency_eV": 0.82, "highest_plasma_frequency_eV": 2.39, "resistivity_times_mean_free_path_along_best_axis_1e-16_ohm_m2": 31.8, "resistivity_times_mean_free_path_along_worst_axis_1e-16_ohm_m2": 231}, "structure": {"cell": {"a": 10.384, "b": 3.969, "c": 13.64, "beta": 100.86}, "sites": [["Bi", "2e", 0.1706, 0.25, 0.4569], ["Sn", "2e", 0.3543, 0.25, 0.9277], ["Sn", "2e", 0.5832, 0.25, 0.6834], ["Sn", "2e", 0.9368, 0.25, 0.2083], ["Se", "2e", 0.0423, 0.25, 0.6337], ["Se", "2e", 0.0961, 0.25, 0.9338], ["Se", "2e", 0.2319, 0.25, 0.2569], ["Se", "2e", 0.6145, 0.25, 0.9292], ["Se", "2e", 0.6379, 0.25, 0.4868], ["Se", "2e", 0.6747, 0.25, 0.2128]], "relaxed_in": "r²SCAN+rVV10", "starting_structure": "a calculated one from the Alexandria database"}, "ground_state": {"method": "r²SCAN+rVV10", "program": "dft", "energy_above_hull_meV_per_atom": 42, "magnetic_order": "none"}, "notes_on_the_results": {"notes": ["The plasma frequency is 2.39 eV along b, 1.26 at 8° from the normal to the ab plane and 0.82 at 8° from a, with a root mean square of 1.63. On their own k-mesh, these sums have 0.23 states per eV and atom at the Fermi level.", "The resistivity times λ is 31.8 × 10⁻¹⁶ Ω m² along b, 115 at 6° from the normal to the ab plane and 231 at 6° from a, with a harmonic mean of 67.4."]}, "run_times": {"this_property": ["r²SCAN+rVV10 single point with band energies, 5 runs (20 atoms, 84 k-points): from 27 s (bands at 44 k-points) to 84 s (bands at 320 k-points) on 16 vCPUs (AMD EPYC), summing to 4.8 min.", "BoltzTraP2, band interpolation and Boltzmann transport, 3 runs (20 atoms, 3 bands): from 2 s (288 irreducible k-points) to 3 s (116 irreducible k-points) on 4 vCPUs (AMD EPYC), summing to 8 s.", "Together these used 78 vCPU-minutes."]}}